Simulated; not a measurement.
{"formula": "GeNb2O6", "space_group": "R3", "property": "spin–orbit splittings at the band edges", "method": {"name": "r²SCAN with spin–orbit coupling", "program": "dft", "known_error": "In our tests on 11 semiconductors with no atom heavier than tellurium, r²SCAN's split-off energies were typically 5% under the measured ones (in Carrier and Wei, arXiv:cond-mat/0403409), while its gaps are usually too narrow, and its spin splittings have had only one test against measurement (Sakano et al., arXiv:1205.3005)."}, "notes": ["The bands, and so the gap, were made self-consistent with spin–orbit coupling, with no atom moved.", "Coordinates of k are in the reciprocal axes of the conventional cell.", "The remaining notes are on the crystal's structure and ground state.", "The gap in r²SCAN is typically 20 to 30% too narrow, by our tests."], "caution": "The crystal's structure or ground state is in some doubt; see the notes after the results.", "values": {"r²SCAN_gap_without_the_coupling_eV": 2.28, "r²SCAN_gap_with_the_coupling_eV": 2.26, "valence_top_at": "Γ", "conduction_bottom_at": "near k = (0.35, 0.35, 0)", "valence_spin_splitting_meV": 0, "valence_spin_splitting_coefficient_α_eV_Å": "under 0.05", "conduction_spin_splitting_meV": 20}, "structure": {"cell": {"a": 10.488, "c": 11.602}, "sites": [["Ge", "3a", 0, 0, 0], ["Ge", "3a", 0, 0, 0.2357], ["Ge", "3a", 0, 0, 0.5684], ["Nb", "9b", 0.0031, 0.657, 0.8131], ["Nb", "9b", 0.017, 0.3392, 0.1092], ["O", "9b", 0.0214, 0.5107, 0.428], ["O", "9b", 0.0514, 0.6772, 0.9641], ["O", "9b", 0.0508, 0.3797, 0.9576], ["O", "9b", 0.0836, 0.1675, 0.113], ["O", "9b", 0.1814, 0.3651, 0.4883], ["O", "9b", 0.194, 0.0979, 0.4863]], "relaxed_in": "r²SCAN", "starting_structure": "a guess, made by putting other elements into another crystal's structure, and relaxing or resizing it with learned potentials"}, "ground_state": {"method": "r²SCAN", "program": "dft", "energy_above_hull_meV_per_atom": 72, "magnetic_order": "none"}, "notes_on_the_results": {"notes": ["Without the coupling, neither edge is a threefold level that lies clear of the other bands, so no split-off energy is given.", "Spins at the valence edge: the band's two branches lie within 1 meV of each other. Near Γ they have no splitting that is linear in k, or one with a coefficient under 0.05 eV Å. The fit gives about 0.005, which is too small to be resolved here.", "Spins at the conduction edge: the band's two branches lie 20 meV apart. The edge lies 0.175 Å⁻¹ from the zone-boundary point k = (0.5, 0.5, 0), where time reversal makes them meet, and 24 meV lower than the band there. That is more than the splitting, so the edge has been moved by something else, and no linear coefficient describes it. Close to that point the band's branches part by 2αk, with α of 0.09 eV Å along [1 1 0] and next to nothing across it, which doesn't count as the edge's.", "The remaining notes are on the crystal's structure and ground state.", "Another structure of this formula, one built by analogy with a form of SnNb₂O₆, in space group Cc, lies 55 meV per atom below the crystal."]}, "run_times": {"this_property": ["r²SCAN+SOC single point with band energies (27 atoms, 32 k-points, with a search for the band edges over many further k-points): 78 s on 16 vCPUs (AMD EPYC)."]}}